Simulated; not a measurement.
{"series": "A free film of ZrO2, 6 layers of cations thick, with 4 in each, at its crystal's own lattice, doped with 1 × (2 La for Zr and 1 O vacancy) in the cell", "what_changes": "the phase and its face", "about": "These values are gathered from the members' own records, and the series may have further members that aren't given here. A pair of members is compared in the methods that have both. The methods disagree on it if two put it in opposite orders, each by more than any stated margin, and it's otherwise too close to tell if one is within that margin. Signs are counted likewise. A percentage is null where the mean size is within the margin. Agreement between methods doesn't show that they're right.", "quantities": [{"quantity": "the segregation energy from the middle to the top layer, in eV for each atom of the first-named dopant", "methods_and_checks": ["Single points, in VASP unless another code is named, on r²SCAN+rVV10 structures that the learned potential PET-MAD searched, at 0 K with static nuclei. One-shot HSE06 is HSE06's energy and levels on r²SCAN+rVV10's orbitals, without self-consistency. Each member is in the lowest form that was found to keep its phase and its dopants' depth, and their sites in those needn't be alike. r²SCAN+rVV10's segregation energies, against 4 estimated from annealed surfaces (Y in ZrO2 and Al2O3, Ca in MgO and Mg in Al2O3): 143% off on average (our mark is 50%), and 3 are too large in size; 4 of 4 have the right sign. This missed our marks. Their trends across dopants, and the solution energies, are unchecked. A search with twice the effort, from another seed, found a lower form, by over 0.05 eV a cell, in 3 of 35 of the dopants' depths that keep their phase. The largest gain was 1.05 eV a cell, or 70% of their mean solution energy."], "members": [{"member": "antipolar orthorhombic (Pbca), (001)", "note": "Its record lists doubts. With the dopants in the top layer, a film of the same atoms with flat faces lies 0.39 eV a cell lower in r²SCAN+rVV10, so the values there hold only while the faces stay grooved. With the dopants in the second layer, a film of the same atoms with flat faces lies 0.69 eV a cell lower in r²SCAN+rVV10, so the values there hold only while the faces stay grooved. Both faces are grooved, as each outer plane has only half of its cations, in ridges. The layers here are equal groups of cations in order of height, so the top one is the ridge and half of the plane under it, and the second has the rest of that plane and half of the next. The middle has that one's other half, so a dopant there can lie as near a face as one in the second layer. Depths count from halfway up the ridge.", "r²SCAN+rVV10": -0.99, "r²SCAN": -0.925, "PBEsol": -0.83, "LDA": -0.92, "one-shot HSE06": -0.865}, {"member": "monoclinic (P2₁/c), (-111)", "note": "Its record lists doubts. With the dopants in the second layer, the O vacancy has ended at or partly at the top face, so the values there include its own segregation.", "r²SCAN+rVV10": -1.388, "r²SCAN": -1.409, "PBEsol": -1.345, "LDA": -1.367, "one-shot HSE06": -1.468}, {"member": "monoclinic (P2₁/c), (001)", "note": "Its record lists doubts.", "r²SCAN+rVV10": -1.047, "r²SCAN": -1.036, "PBEsol": -0.989, "LDA": -1.097, "one-shot HSE06": -1.032}, {"member": "monoclinic (P2₁/c), (111)", "r²SCAN+rVV10": -1.478, "r²SCAN": -1.462, "PBEsol": -1.427, "LDA": -1.517, "one-shot HSE06": -1.534}, {"member": "polar orthorhombic (Pca2₁), (001), with 2 × (OH⁻ added on the polarisation's positive face and H⁺ added on its negative one)", "note": "Its record lists doubts. With the dopants in the middle, the bonds of a face's layer change by 0.50 Å, though the film passes our mark, so the values that count from it include that rearrangement. Its top is the polarisation's negative face.", "r²SCAN+rVV10": -0.85, "r²SCAN": -0.821, "PBEsol": -0.682, "LDA": -0.715, "one-shot HSE06": -0.796}, {"member": "polar orthorhombic (Pca2₁), (010)", "note": "Its record lists doubts.", "r²SCAN+rVV10": -0.617, "r²SCAN": -0.575, "PBEsol": -0.404, "LDA": -0.44, "one-shot HSE06": -0.487}, {"member": "polar orthorhombic (Pca2₁), (100)", "note": "Its record lists doubts.", "r²SCAN+rVV10": -1.24, "r²SCAN": -1.219, "PBEsol": -1.093, "LDA": -1.156, "one-shot HSE06": -1.203}, {"member": "polar orthorhombic (Pca2₁), (111), with 1 × (OH⁻ added on the polarisation's positive face and H⁺ added on its negative one)", "note": "Its record lists doubts. Its top is the polarisation's negative face.", "r²SCAN+rVV10": -1.118, "r²SCAN": -1.058, "PBEsol": -0.991, "LDA": -1.076, "one-shot HSE06": -1.031}, {"member": "tetragonal (P4₂/nmc), (101)", "note": "Its record lists doubts. With the dopants in the middle, the bonds of a face's layer change by 0.38 Å, though the film passes our mark, so the values that count from it include that rearrangement.", "r²SCAN+rVV10": -1.068, "r²SCAN": -1.048, "PBEsol": -0.958, "LDA": -1.001, "one-shot HSE06": -1.056}], "agreement": {"margin": 0.03, "all methods": {"on_each_member's_sign": {"agree": 9, "disagree": 0}, "on_each_pair's_order": {"agree": 33, "disagree": 0, "too_close_to_tell": 3}}, "r²SCAN against r²SCAN+rVV10": {"on_each_member's_sign": {"agree": 9, "disagree": 0}, "on_each_pair's_order": {"agree": 33, "disagree": 0, "too_close_to_tell": 3}, "mean_difference": 0.027, "mean_absolute_difference_as_percent_of_the_mean_size": 2.9, "mean_absolute_difference_in_changes_between_members_as_percent_of_their_mean_size": 9.8}, "PBEsol against r²SCAN+rVV10": {"on_each_member's_sign": {"agree": 9, "disagree": 0}, "on_each_pair's_order": {"agree": 34, "disagree": 0, "too_close_to_tell": 2}, "mean_difference": 0.12, "mean_absolute_difference_as_percent_of_the_mean_size": 11.0, "mean_absolute_difference_in_changes_between_members_as_percent_of_their_mean_size": 22.6}, "LDA against r²SCAN+rVV10": {"on_each_member's_sign": {"agree": 9, "disagree": 0}, "on_each_pair's_order": {"agree": 34, "disagree": 0, "too_close_to_tell": 2}, "mean_difference": 0.0563, "mean_absolute_difference_as_percent_of_the_mean_size": 7.0, "mean_absolute_difference_in_changes_between_members_as_percent_of_their_mean_size": 28.1}, "one-shot HSE06 against r²SCAN+rVV10": {"on_each_member's_sign": {"agree": 9, "disagree": 0}, "on_each_pair's_order": {"agree": 33, "disagree": 0, "too_close_to_tell": 3}, "mean_difference": 0.036, "mean_absolute_difference_as_percent_of_the_mean_size": 6.1, "mean_absolute_difference_in_changes_between_members_as_percent_of_their_mean_size": 27.9}}}, {"quantity": "the segregation energy from the middle to the second layer, in eV for each atom of the first-named dopant", "methods_and_checks": ["Single points, in VASP unless another code is named, on r²SCAN+rVV10 structures that the learned potential PET-MAD searched, at 0 K with static nuclei. One-shot HSE06 is HSE06's energy and levels on r²SCAN+rVV10's orbitals, without self-consistency. Each member is in the lowest form that was found to keep its phase and its dopants' depth, and their sites in those needn't be alike. r²SCAN+rVV10's segregation energies, against 4 estimated from annealed surfaces (Y in ZrO2 and Al2O3, Ca in MgO and Mg in Al2O3): 143% off on average (our mark is 50%), and 3 are too large in size; 4 of 4 have the right sign. This missed our marks. Their trends across dopants, and the solution energies, are unchecked. A search with twice the effort, from another seed, found a lower form, by over 0.05 eV a cell, in 3 of 35 of the dopants' depths that keep their phase. The largest gain was 1.05 eV a cell, or 70% of their mean solution energy."], "members": [{"member": "antipolar orthorhombic (Pbca), (001)", "note": "Its record lists doubts. With the dopants in the top layer, a film of the same atoms with flat faces lies 0.39 eV a cell lower in r²SCAN+rVV10, so the values there hold only while the faces stay grooved. With the dopants in the second layer, a film of the same atoms with flat faces lies 0.69 eV a cell lower in r²SCAN+rVV10, so the values there hold only while the faces stay grooved. Both faces are grooved, as each outer plane has only half of its cations, in ridges. The layers here are equal groups of cations in order of height, so the top one is the ridge and half of the plane under it, and the second has the rest of that plane and half of the next. The middle has that one's other half, so a dopant there can lie as near a face as one in the second layer. Depths count from halfway up the ridge.", "r²SCAN+rVV10": -0.248, "r²SCAN": -0.269, "PBEsol": -0.1, "LDA": 0.019, "one-shot HSE06": -0.245}, {"member": "monoclinic (P2₁/c), (-111)", "note": "Its record lists doubts. With the dopants in the second layer, the O vacancy has ended at or partly at the top face, so the values there include its own segregation.", "r²SCAN+rVV10": -0.372, "r²SCAN": -0.344, "PBEsol": -0.39, "LDA": -0.481, "one-shot HSE06": -0.396}, {"member": "monoclinic (P2₁/c), (001)", "note": "Its record lists doubts.", "r²SCAN+rVV10": -0.572, "r²SCAN": -0.595, "PBEsol": -0.614, "LDA": -0.618, "one-shot HSE06": -0.663}, {"member": "monoclinic (P2₁/c), (111)", "r²SCAN+rVV10": -0.649, "r²SCAN": -0.646, "PBEsol": -0.662, "LDA": -0.698, "one-shot HSE06": -0.706}, {"member": "polar orthorhombic (Pca2₁), (010)", "note": "Its record lists doubts.", "r²SCAN+rVV10": -0.524, "r²SCAN": -0.564, "PBEsol": -0.469, "LDA": -0.391, "one-shot HSE06": -0.617}, {"member": "polar orthorhombic (Pca2₁), (100)", "note": "Its record lists doubts.", "r²SCAN+rVV10": -0.682, "r²SCAN": -0.699, "PBEsol": -0.732, "LDA": -0.751, "one-shot HSE06": -0.823}, {"member": "tetragonal (P4₂/nmc), (101)", "note": "Its record lists doubts. With the dopants in the middle, the bonds of a face's layer change by 0.38 Å, though the film passes our mark, so the values that count from it include that rearrangement.", "r²SCAN+rVV10": -0.414, "r²SCAN": -0.417, "PBEsol": -0.382, "LDA": -0.367, "one-shot HSE06": -0.407}], "agreement": {"margin": 0.03, "all methods": {"on_each_member's_sign": {"agree": 6, "disagree": 0, "too_close_to_tell": 1}, "on_each_pair's_order": {"agree": 18, "disagree": 2, "too_close_to_tell": 1}}, "r²SCAN against r²SCAN+rVV10": {"on_each_member's_sign": {"agree": 7, "disagree": 0}, "on_each_pair's_order": {"agree": 21, "disagree": 0}, "mean_difference": -0.0104, "mean_absolute_difference_as_percent_of_the_mean_size": 3.9, "mean_absolute_difference_in_changes_between_members_as_percent_of_their_mean_size": 13.6}, "PBEsol against r²SCAN+rVV10": {"on_each_member's_sign": {"agree": 7, "disagree": 0}, "on_each_pair's_order": {"agree": 20, "disagree": 0, "too_close_to_tell": 1}, "mean_difference": 0.016, "mean_absolute_difference_as_percent_of_the_mean_size": 10.3, "mean_absolute_difference_in_changes_between_members_as_percent_of_their_mean_size": 41.6}, "LDA against r²SCAN+rVV10": {"on_each_member's_sign": {"agree": 6, "disagree": 0, "too_close_to_tell": 1}, "on_each_pair's_order": {"agree": 18, "disagree": 2, "too_close_to_tell": 1}, "mean_difference": 0.0249, "mean_absolute_difference_as_percent_of_the_mean_size": 20.8, "mean_absolute_difference_in_changes_between_members_as_percent_of_their_mean_size": 80.8}, "one-shot HSE06 against r²SCAN+rVV10": {"on_each_member's_sign": {"agree": 7, "disagree": 0}, "on_each_pair's_order": {"agree": 20, "disagree": 0, "too_close_to_tell": 1}, "mean_difference": -0.0566, "mean_absolute_difference_as_percent_of_the_mean_size": 12.0, "mean_absolute_difference_in_changes_between_members_as_percent_of_their_mean_size": 34.9}}}, {"quantity": "the segregation energy from the second to the top layer, in eV for each atom of the first-named dopant", "methods_and_checks": ["Single points, in VASP unless another code is named, on r²SCAN+rVV10 structures that the learned potential PET-MAD searched, at 0 K with static nuclei. One-shot HSE06 is HSE06's energy and levels on r²SCAN+rVV10's orbitals, without self-consistency. Each member is in the lowest form that was found to keep its phase and its dopants' depth, and their sites in those needn't be alike. r²SCAN+rVV10's segregation energies, against 4 estimated from annealed surfaces (Y in ZrO2 and Al2O3, Ca in MgO and Mg in Al2O3): 143% off on average (our mark is 50%), and 3 are too large in size; 4 of 4 have the right sign. This missed our marks. Their trends across dopants, and the solution energies, are unchecked. A search with twice the effort, from another seed, found a lower form, by over 0.05 eV a cell, in 3 of 35 of the dopants' depths that keep their phase. The largest gain was 1.05 eV a cell, or 70% of their mean solution energy."], "members": [{"member": "antipolar orthorhombic (Pbca), (001)", "note": "Its record lists doubts. With the dopants in the top layer, a film of the same atoms with flat faces lies 0.39 eV a cell lower in r²SCAN+rVV10, so the values there hold only while the faces stay grooved. With the dopants in the second layer, a film of the same atoms with flat faces lies 0.69 eV a cell lower in r²SCAN+rVV10, so the values there hold only while the faces stay grooved. Both faces are grooved, as each outer plane has only half of its cations, in ridges. The layers here are equal groups of cations in order of height, so the top one is the ridge and half of the plane under it, and the second has the rest of that plane and half of the next. The middle has that one's other half, so a dopant there can lie as near a face as one in the second layer. Depths count from halfway up the ridge.", "r²SCAN+rVV10": -0.742, "r²SCAN": -0.656, "PBEsol": -0.729, "LDA": -0.939, "one-shot HSE06": -0.619}, {"member": "monoclinic (P2₁/c), (-111)", "note": "Its record lists doubts. With the dopants in the second layer, the O vacancy has ended at or partly at the top face, so the values there include its own segregation.", "r²SCAN+rVV10": -1.016, "r²SCAN": -1.065, "PBEsol": -0.956, "LDA": -0.886, "one-shot HSE06": -1.073}, {"member": "monoclinic (P2₁/c), (001)", "note": "Its record lists doubts.", "r²SCAN+rVV10": -0.475, "r²SCAN": -0.441, "PBEsol": -0.375, "LDA": -0.479, "one-shot HSE06": -0.369}, {"member": "monoclinic (P2₁/c), (111)", "r²SCAN+rVV10": -0.829, "r²SCAN": -0.816, "PBEsol": -0.765, "LDA": -0.819, "one-shot HSE06": -0.828}, {"member": "polar orthorhombic (Pca2₁), (010)", "note": "Its record lists doubts.", "r²SCAN+rVV10": -0.093, "r²SCAN": -0.011, "PBEsol": 0.065, "LDA": -0.049, "one-shot HSE06": 0.13}, {"member": "polar orthorhombic (Pca2₁), (100)", "note": "Its record lists doubts.", "r²SCAN+rVV10": -0.558, "r²SCAN": -0.519, "PBEsol": -0.361, "LDA": -0.405, "one-shot HSE06": -0.38}, {"member": "tetragonal (P4₂/nmc), (101)", "note": "Its record lists doubts. With the dopants in the middle, the bonds of a face's layer change by 0.38 Å, though the film passes our mark, so the values that count from it include that rearrangement.", "r²SCAN+rVV10": -0.654, "r²SCAN": -0.631, "PBEsol": -0.576, "LDA": -0.634, "one-shot HSE06": -0.649}], "agreement": {"margin": 0.03, "all methods": {"on_each_member's_sign": {"agree": 6, "disagree": 1}, "on_each_pair's_order": {"agree": 17, "disagree": 3, "too_close_to_tell": 1}}, "r²SCAN against r²SCAN+rVV10": {"on_each_member's_sign": {"agree": 6, "disagree": 0, "too_close_to_tell": 1}, "on_each_pair's_order": {"agree": 20, "disagree": 0, "too_close_to_tell": 1}, "mean_difference": 0.0326, "mean_absolute_difference_as_percent_of_the_mean_size": 7.5, "mean_absolute_difference_in_changes_between_members_as_percent_of_their_mean_size": 15.3}, "PBEsol against r²SCAN+rVV10": {"on_each_member's_sign": {"agree": 6, "disagree": 1}, "on_each_pair's_order": {"agree": 20, "disagree": 0, "too_close_to_tell": 1}, "mean_difference": 0.0957, "mean_absolute_difference_as_percent_of_the_mean_size": 15.3, "mean_absolute_difference_in_changes_between_members_as_percent_of_their_mean_size": 21.4}, "LDA against r²SCAN+rVV10": {"on_each_member's_sign": {"agree": 7, "disagree": 0}, "on_each_pair's_order": {"agree": 18, "disagree": 3}, "mean_difference": 0.0223, "mean_absolute_difference_as_percent_of_the_mean_size": 12.8, "mean_absolute_difference_in_changes_between_members_as_percent_of_their_mean_size": 36.9}, "one-shot HSE06 against r²SCAN+rVV10": {"on_each_member's_sign": {"agree": 6, "disagree": 1}, "on_each_pair's_order": {"agree": 19, "disagree": 0, "too_close_to_tell": 2}, "mean_difference": 0.0827, "mean_absolute_difference_as_percent_of_the_mean_size": 15.9, "mean_absolute_difference_in_changes_between_members_as_percent_of_their_mean_size": 35.8}}}, {"quantity": "the solution energy in the middle, against the dopants' and the host's own compounds, in eV for each atom of the first-named dopant", "methods_and_checks": ["Single points, in VASP unless another code is named, on r²SCAN+rVV10 structures that the learned potential PET-MAD searched, at 0 K with static nuclei. One-shot HSE06 is HSE06's energy and levels on r²SCAN+rVV10's orbitals, without self-consistency. Each member is in the lowest form that was found to keep its phase and its dopants' depth, and their sites in those needn't be alike. r²SCAN+rVV10's segregation energies, against 4 estimated from annealed surfaces (Y in ZrO2 and Al2O3, Ca in MgO and Mg in Al2O3): 143% off on average (our mark is 50%), and 3 are too large in size; 4 of 4 have the right sign. This missed our marks. Their trends across dopants, and the solution energies, are unchecked. A search with twice the effort, from another seed, found a lower form, by over 0.05 eV a cell, in 3 of 35 of the dopants' depths that keep their phase. The largest gain was 1.05 eV a cell, or 70% of their mean solution energy."], "members": [{"member": "antipolar orthorhombic (Pbca), (001)", "note": "Its record lists doubts. With the dopants in the top layer, a film of the same atoms with flat faces lies 0.39 eV a cell lower in r²SCAN+rVV10, so the values there hold only while the faces stay grooved. With the dopants in the second layer, a film of the same atoms with flat faces lies 0.69 eV a cell lower in r²SCAN+rVV10, so the values there hold only while the faces stay grooved. Both faces are grooved, as each outer plane has only half of its cations, in ridges. The layers here are equal groups of cations in order of height, so the top one is the ridge and half of the plane under it, and the second has the rest of that plane and half of the next. The middle has that one's other half, so a dopant there can lie as near a face as one in the second layer. Depths count from halfway up the ridge.", "r²SCAN+rVV10": 0.526, "r²SCAN": 0.49, "PBEsol": 0.368, "LDA": 0.333, "one-shot HSE06": 0.389}, {"member": "monoclinic (P2₁/c), (-111)", "note": "Its record lists doubts. With the dopants in the second layer, the O vacancy has ended at or partly at the top face, so the values there include its own segregation.", "r²SCAN+rVV10": 0.906, "r²SCAN": 0.933, "PBEsol": 0.822, "LDA": 0.757, "one-shot HSE06": 0.909}, {"member": "monoclinic (P2₁/c), (001)", "note": "Its record lists doubts.", "r²SCAN+rVV10": 0.362, "r²SCAN": 0.391, "PBEsol": 0.352, "LDA": 0.301, "one-shot HSE06": 0.38}, {"member": "monoclinic (P2₁/c), (111)", "r²SCAN+rVV10": 0.764, "r²SCAN": 0.74, "PBEsol": 0.735, "LDA": 0.787, "one-shot HSE06": 0.745}, {"member": "polar orthorhombic (Pca2₁), (001), with 2 × (OH⁻ added on the polarisation's positive face and H⁺ added on its negative one)", "note": "Its record lists doubts. With the dopants in the middle, the bonds of a face's layer change by 0.50 Å, though the film passes our mark, so the values that count from it include that rearrangement. Its top is the polarisation's negative face.", "r²SCAN+rVV10": 0.126, "r²SCAN": 0.096, "PBEsol": -0.006, "LDA": -0.036, "one-shot HSE06": 0.008}, {"member": "polar orthorhombic (Pca2₁), (010)", "note": "Its record lists doubts.", "r²SCAN+rVV10": 0.007, "r²SCAN": 0.008, "PBEsol": -0.093, "LDA": -0.155, "one-shot HSE06": -0.039}, {"member": "polar orthorhombic (Pca2₁), (100)", "note": "Its record lists doubts.", "r²SCAN+rVV10": 0.847, "r²SCAN": 0.851, "PBEsol": 0.674, "LDA": 0.617, "one-shot HSE06": 0.814}, {"member": "polar orthorhombic (Pca2₁), (111), with 1 × (OH⁻ added on the polarisation's positive face and H⁺ added on its negative one)", "note": "Its record lists doubts. Its top is the polarisation's negative face.", "r²SCAN+rVV10": 0.429, "r²SCAN": 0.378, "PBEsol": 0.272, "LDA": 0.253, "one-shot HSE06": 0.284}, {"member": "tetragonal (P4₂/nmc), (101)", "note": "Its record lists doubts. With the dopants in the middle, the bonds of a face's layer change by 0.38 Å, though the film passes our mark, so the values that count from it include that rearrangement.", "r²SCAN+rVV10": 0.147, "r²SCAN": 0.112, "PBEsol": -0.023, "LDA": -0.051, "one-shot HSE06": -0.01}], "agreement": {"margin": 0.03, "all methods": {"on_each_member's_sign": {"agree": 6, "disagree": 2, "too_close_to_tell": 1}, "on_each_pair's_order": {"agree": 30, "disagree": 2, "too_close_to_tell": 4}}, "r²SCAN against r²SCAN+rVV10": {"on_each_member's_sign": {"agree": 8, "disagree": 0, "too_close_to_tell": 1}, "on_each_pair's_order": {"agree": 34, "disagree": 0, "too_close_to_tell": 2}, "mean_difference": -0.0128, "mean_absolute_difference_as_percent_of_the_mean_size": 5.8, "mean_absolute_difference_in_changes_between_members_as_percent_of_their_mean_size": 8.6}, "PBEsol against r²SCAN+rVV10": {"on_each_member's_sign": {"agree": 6, "disagree": 0, "too_close_to_tell": 3}, "on_each_pair's_order": {"agree": 32, "disagree": 2, "too_close_to_tell": 2}, "mean_difference": -0.113, "mean_absolute_difference_as_percent_of_the_mean_size": 24.6, "mean_absolute_difference_in_changes_between_members_as_percent_of_their_mean_size": 17.9}, "LDA against r²SCAN+rVV10": {"on_each_member's_sign": {"agree": 6, "disagree": 2, "too_close_to_tell": 1}, "on_each_pair's_order": {"agree": 32, "disagree": 2, "too_close_to_tell": 2}, "mean_difference": -0.145, "mean_absolute_difference_as_percent_of_the_mean_size": 32.9, "mean_absolute_difference_in_changes_between_members_as_percent_of_their_mean_size": 21.3}, "one-shot HSE06 against r²SCAN+rVV10": {"on_each_member's_sign": {"agree": 6, "disagree": 0, "too_close_to_tell": 3}, "on_each_pair's_order": {"agree": 32, "disagree": 1, "too_close_to_tell": 3}, "mean_difference": -0.0704, "mean_absolute_difference_as_percent_of_the_mean_size": 16.4, "mean_absolute_difference_in_changes_between_members_as_percent_of_their_mean_size": 20.5}}}, {"quantity": "the solution energy in the top layer, against the dopants' and the host's own compounds, in eV for each atom of the first-named dopant", "methods_and_checks": ["Single points, in VASP unless another code is named, on r²SCAN+rVV10 structures that the learned potential PET-MAD searched, at 0 K with static nuclei. One-shot HSE06 is HSE06's energy and levels on r²SCAN+rVV10's orbitals, without self-consistency. Each member is in the lowest form that was found to keep its phase and its dopants' depth, and their sites in those needn't be alike. r²SCAN+rVV10's segregation energies, against 4 estimated from annealed surfaces (Y in ZrO2 and Al2O3, Ca in MgO and Mg in Al2O3): 143% off on average (our mark is 50%), and 3 are too large in size; 4 of 4 have the right sign. This missed our marks. Their trends across dopants, and the solution energies, are unchecked. A search with twice the effort, from another seed, found a lower form, by over 0.05 eV a cell, in 3 of 35 of the dopants' depths that keep their phase. The largest gain was 1.05 eV a cell, or 70% of their mean solution energy."], "members": [{"member": "antipolar orthorhombic (Pbca), (001)", "note": "Its record lists doubts. With the dopants in the top layer, a film of the same atoms with flat faces lies 0.39 eV a cell lower in r²SCAN+rVV10, so the values there hold only while the faces stay grooved. With the dopants in the second layer, a film of the same atoms with flat faces lies 0.69 eV a cell lower in r²SCAN+rVV10, so the values there hold only while the faces stay grooved. Both faces are grooved, as each outer plane has only half of its cations, in ridges. The layers here are equal groups of cations in order of height, so the top one is the ridge and half of the plane under it, and the second has the rest of that plane and half of the next. The middle has that one's other half, so a dopant there can lie as near a face as one in the second layer. Depths count from halfway up the ridge.", "r²SCAN+rVV10": -0.464, "r²SCAN": -0.435, "PBEsol": -0.462, "LDA": -0.587, "one-shot HSE06": -0.475}, {"member": "monoclinic (P2₁/c), (-111)", "note": "Its record lists doubts. With the dopants in the second layer, the O vacancy has ended at or partly at the top face, so the values there include its own segregation.", "r²SCAN+rVV10": -0.482, "r²SCAN": -0.475, "PBEsol": -0.524, "LDA": -0.61, "one-shot HSE06": -0.559}, {"member": "monoclinic (P2₁/c), (001)", "note": "Its record lists doubts.", "r²SCAN+rVV10": -0.685, "r²SCAN": -0.645, "PBEsol": -0.637, "LDA": -0.797, "one-shot HSE06": -0.652}, {"member": "monoclinic (P2₁/c), (111)", "r²SCAN+rVV10": -0.714, "r²SCAN": -0.723, "PBEsol": -0.692, "LDA": -0.73, "one-shot HSE06": -0.789}, {"member": "polar orthorhombic (Pca2₁), (001), with 2 × (OH⁻ added on the polarisation's positive face and H⁺ added on its negative one)", "note": "Its record lists doubts. With the dopants in the middle, the bonds of a face's layer change by 0.50 Å, though the film passes our mark, so the values that count from it include that rearrangement. Its top is the polarisation's negative face.", "r²SCAN+rVV10": -0.724, "r²SCAN": -0.725, "PBEsol": -0.689, "LDA": -0.751, "one-shot HSE06": -0.788}, {"member": "polar orthorhombic (Pca2₁), (010)", "note": "Its record lists doubts.", "r²SCAN+rVV10": -0.61, "r²SCAN": -0.567, "PBEsol": -0.497, "LDA": -0.596, "one-shot HSE06": -0.526}, {"member": "polar orthorhombic (Pca2₁), (100)", "note": "Its record lists doubts.", "r²SCAN+rVV10": -0.393, "r²SCAN": -0.368, "PBEsol": -0.42, "LDA": -0.54, "one-shot HSE06": -0.39}, {"member": "polar orthorhombic (Pca2₁), (111), with 1 × (OH⁻ added on the polarisation's positive face and H⁺ added on its negative one)", "note": "Its record lists doubts. Its top is the polarisation's negative face.", "r²SCAN+rVV10": -0.69, "r²SCAN": -0.68, "PBEsol": -0.719, "LDA": -0.823, "one-shot HSE06": -0.747}, {"member": "tetragonal (P4₂/nmc), (101)", "note": "Its record lists doubts. With the dopants in the middle, the bonds of a face's layer change by 0.38 Å, though the film passes our mark, so the values that count from it include that rearrangement.", "r²SCAN+rVV10": -0.921, "r²SCAN": -0.936, "PBEsol": -0.981, "LDA": -1.052, "one-shot HSE06": -1.067}], "agreement": {"margin": 0.03, "all methods": {"on_each_member's_sign": {"agree": 9, "disagree": 0}, "on_each_pair's_order": {"agree": 27, "disagree": 5, "too_close_to_tell": 4}}, "r²SCAN against r²SCAN+rVV10": {"on_each_member's_sign": {"agree": 9, "disagree": 0}, "on_each_pair's_order": {"agree": 31, "disagree": 0, "too_close_to_tell": 5}, "mean_difference": 0.0143, "mean_absolute_difference_as_percent_of_the_mean_size": 3.1, "mean_absolute_difference_in_changes_between_members_as_percent_of_their_mean_size": 13.3}, "PBEsol against r²SCAN+rVV10": {"on_each_member's_sign": {"agree": 9, "disagree": 0}, "on_each_pair's_order": {"agree": 29, "disagree": 0, "too_close_to_tell": 7}, "mean_difference": 0.00689, "mean_absolute_difference_as_percent_of_the_mean_size": 6.7, "mean_absolute_difference_in_changes_between_members_as_percent_of_their_mean_size": 33.1}, "LDA against r²SCAN+rVV10": {"on_each_member's_sign": {"agree": 9, "disagree": 0}, "on_each_pair's_order": {"agree": 27, "disagree": 2, "too_close_to_tell": 7}, "mean_difference": -0.0892, "mean_absolute_difference_as_percent_of_the_mean_size": 14.6, "mean_absolute_difference_in_changes_between_members_as_percent_of_their_mean_size": 35.5}, "one-shot HSE06 against r²SCAN+rVV10": {"on_each_member's_sign": {"agree": 9, "disagree": 0}, "on_each_pair's_order": {"agree": 30, "disagree": 1, "too_close_to_tell": 5}, "mean_difference": -0.0344, "mean_absolute_difference_as_percent_of_the_mean_size": 9.7, "mean_absolute_difference_in_changes_between_members_as_percent_of_their_mean_size": 42.5}}}, {"quantity": "the change in the top's vacuum level over the bottom's, with the dopants in the top layer, in eV", "methods_and_checks": [{"for": ["antipolar orthorhombic (Pbca), (001)", "monoclinic (P2₁/c), (-111)", "monoclinic (P2₁/c), (001)", "monoclinic (P2₁/c), (111)", "polar orthorhombic (Pca2₁), (010)", "polar orthorhombic (Pca2₁), (100)", "tetragonal (P4₂/nmc), (101)"], "about": "Single points, in VASP unless another code is named, on r²SCAN+rVV10 structures that the learned potential PET-MAD searched, at 0 K with static nuclei. One-shot HSE06 is HSE06's energy and levels on r²SCAN+rVV10's orbitals, without self-consistency. Each member is in the lowest form that was found to keep its phase and its dopants' depth, and their sites in those needn't be alike. It hasn't been checked against measurements. A search with twice the effort, from another seed, found a lower form, by over 0.05 eV a cell, in 3 of 35 of the dopants' depths that keep their phase. The largest gain was 1.05 eV a cell, or 70% of their mean solution energy. A doped film often has several nearly tied forms, and which is lowest can change the vacuum's step by 1 eV, or as much as its whole size."}, {"for": ["polar orthorhombic (Pca2₁), (001), with 2 × (OH⁻ added on the polarisation's positive face and H⁺ added on its negative one)", "polar orthorhombic (Pca2₁), (111), with 1 × (OH⁻ added on the polarisation's positive face and H⁺ added on its negative one)"], "about": "Single points, in VASP unless another code is named, on r²SCAN+rVV10 structures that the learned potential PET-MAD searched, at 0 K with static nuclei. One-shot HSE06 is HSE06's energy and levels on r²SCAN+rVV10's orbitals, without self-consistency. Each member is in the lowest form that was found to keep its phase and its dopants' depth, and their sites in those needn't be alike. It hasn't been checked against measurements. A search with twice the effort, from another seed, found a lower form, by over 0.05 eV a cell, in 3 of 35 of the dopants' depths that keep their phase. The largest gain was 1.05 eV a cell, or 70% of their mean solution energy. With hydrogen on the faces, the levels depend on which of several nearly tied arrangements is lowest. In 33 of our first 94 watered films with several forms, those within 0.1 eV of each other differed by over 0.5 eV in the vacuum's step, and by up to 1.9 eV, or 30% of an ionisation energy. A doped film often has several nearly tied forms, and which is lowest can change the vacuum's step by 1 eV, or as much as its whole size."}], "members": [{"member": "antipolar orthorhombic (Pbca), (001)", "note": "Its record lists doubts. With the dopants in the top layer, a film of the same atoms with flat faces lies 0.39 eV a cell lower in r²SCAN+rVV10, so the values there hold only while the faces stay grooved. With the dopants in the second layer, a film of the same atoms with flat faces lies 0.69 eV a cell lower in r²SCAN+rVV10, so the values there hold only while the faces stay grooved. Both faces are grooved, as each outer plane has only half of its cations, in ridges. The layers here are equal groups of cations in order of height, so the top one is the ridge and half of the plane under it, and the second has the rest of that plane and half of the next. The middle has that one's other half, so a dopant there can lie as near a face as one in the second layer. Depths count from halfway up the ridge.", "r²SCAN+rVV10": -2.16, "r²SCAN": -2.17, "PBEsol": -2.02, "LDA": -2.04}, {"member": "monoclinic (P2₁/c), (-111)", "note": "Its record lists doubts. With the dopants in the second layer, the O vacancy has ended at or partly at the top face, so the values there include its own segregation.", "r²SCAN+rVV10": -1.5, "r²SCAN": -1.51, "PBEsol": -1.45, "LDA": -1.46}, {"member": "monoclinic (P2₁/c), (001)", "note": "Its record lists doubts. ", "LDA": -2.0}, {"member": "monoclinic (P2₁/c), (111)", "r²SCAN+rVV10": -0.53, "r²SCAN": -0.53, "PBEsol": -0.52, "LDA": -0.53}, {"member": "polar orthorhombic (Pca2₁), (001), with 2 × (OH⁻ added on the polarisation's positive face and H⁺ added on its negative one)", "note": "Its record lists doubts. With the dopants in the middle, the bonds of a face's layer change by 0.50 Å, though the film passes our mark, so the values that count from it include that rearrangement. Its top is the polarisation's negative face.", "r²SCAN+rVV10": -0.46, "r²SCAN": -0.46, "PBEsol": -0.44, "LDA": -0.44}, {"member": "polar orthorhombic (Pca2₁), (010)", "note": "Its record lists doubts.", "r²SCAN+rVV10": -2.05, "r²SCAN": -2.06, "PBEsol": -1.92, "LDA": -1.93}, {"member": "polar orthorhombic (Pca2₁), (100)", "note": "Its record lists doubts.", "r²SCAN+rVV10": -1.78, "r²SCAN": -1.79, "PBEsol": -1.71, "LDA": -1.71}, {"member": "polar orthorhombic (Pca2₁), (111), with 1 × (OH⁻ added on the polarisation's positive face and H⁺ added on its negative one)", "note": "Its record lists doubts. Its top is the polarisation's negative face.", "r²SCAN+rVV10": -0.59, "r²SCAN": -0.59, "PBEsol": -0.58, "LDA": -0.58}, {"member": "tetragonal (P4₂/nmc), (101)", "note": "Its record lists doubts. With the dopants in the middle, the bonds of a face's layer change by 0.38 Å, though the film passes our mark, so the values that count from it include that rearrangement.", "r²SCAN+rVV10": -0.43, "r²SCAN": -0.43, "PBEsol": -0.44, "LDA": -0.44}]}, {"quantity": "the segregation energy from the middle to the bottom layer, in eV for each atom of the first-named dopant", "methods_and_checks": ["Single points, in VASP unless another code is named, on r²SCAN+rVV10 structures that the learned potential PET-MAD searched, at 0 K with static nuclei. One-shot HSE06 is HSE06's energy and levels on r²SCAN+rVV10's orbitals, without self-consistency. Each member is in the lowest form that was found to keep its phase and its dopants' depth, and their sites in those needn't be alike. r²SCAN+rVV10's segregation energies, against 4 estimated from annealed surfaces (Y in ZrO2 and Al2O3, Ca in MgO and Mg in Al2O3): 143% off on average (our mark is 50%), and 3 are too large in size; 4 of 4 have the right sign. This missed our marks. Their trends across dopants, and the solution energies, are unchecked. A search with twice the effort, from another seed, found a lower form, by over 0.05 eV a cell, in 3 of 35 of the dopants' depths that keep their phase. The largest gain was 1.05 eV a cell, or 70% of their mean solution energy."], "members": [{"member": "polar orthorhombic (Pca2₁), (001), with 2 × (OH⁻ added on the polarisation's positive face and H⁺ added on its negative one)", "note": "Its record lists doubts. With the dopants in the middle, the bonds of a face's layer change by 0.50 Å, though the film passes our mark, so the values that count from it include that rearrangement. Its top is the polarisation's negative face.", "r²SCAN+rVV10": -0.87, "r²SCAN": -0.837, "PBEsol": -0.675, "LDA": -0.7, "one-shot HSE06": -0.762}, {"member": "polar orthorhombic (Pca2₁), (111), with 1 × (OH⁻ added on the polarisation's positive face and H⁺ added on its negative one)", "note": "Its record lists doubts. Its top is the polarisation's negative face.", "r²SCAN+rVV10": -1.445, "r²SCAN": -1.382, "PBEsol": -1.304, "LDA": -1.421, "one-shot HSE06": -1.396}], "agreement": {"margin": 0.03, "all methods": {"on_each_member's_sign": {"agree": 2, "disagree": 0}, "on_each_pair's_order": {"agree": 1, "disagree": 0}}, "r²SCAN against r²SCAN+rVV10": {"on_each_member's_sign": {"agree": 2, "disagree": 0}, "on_each_pair's_order": {"agree": 1, "disagree": 0}, "mean_difference": 0.048, "mean_absolute_difference_as_percent_of_the_mean_size": 4.1, "mean_absolute_difference_in_changes_between_members_as_percent_of_their_mean_size": 5.2}, "PBEsol against r²SCAN+rVV10": {"on_each_member's_sign": {"agree": 2, "disagree": 0}, "on_each_pair's_order": {"agree": 1, "disagree": 0}, "mean_difference": 0.168, "mean_absolute_difference_as_percent_of_the_mean_size": 14.5, "mean_absolute_difference_in_changes_between_members_as_percent_of_their_mean_size": 9.4}, "LDA against r²SCAN+rVV10": {"on_each_member's_sign": {"agree": 2, "disagree": 0}, "on_each_pair's_order": {"agree": 1, "disagree": 0}, "mean_difference": 0.097, "mean_absolute_difference_as_percent_of_the_mean_size": 8.4, "mean_absolute_difference_in_changes_between_members_as_percent_of_their_mean_size": 25.4}, "one-shot HSE06 against r²SCAN+rVV10": {"on_each_member's_sign": {"agree": 2, "disagree": 0}, "on_each_pair's_order": {"agree": 1, "disagree": 0}, "mean_difference": 0.0785, "mean_absolute_difference_as_percent_of_the_mean_size": 6.8, "mean_absolute_difference_in_changes_between_members_as_percent_of_their_mean_size": 10.3}}}]}